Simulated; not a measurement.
{"formula": "TlCd(NO2)3", "space_group": "R3", "property": "point defect", "of": {"defect": "Cd on Tl's site"}, "method": {"name": "HSE06 supercell at one k-point, with the atoms held where r²SCAN left them after a search in PBEsol, and corrected for its size", "program": "VASP 6.6.1, with our DFT code for the band gap and the permittivities, and pydefect 0.10.1 for the correction"}, "notes": ["Charges from +1 to −1 were calculated, in a supercell of 88 atoms whose images lie 10.7 Å apart. There, at one mean-value k-point, away from Γ, VASP relaxed twelve defect structures with PBEsol, and then, with r²SCAN, the best at each charge that the defect held. A relaxation stops, often at its first step in the second functional, once it is predicted to gain under 4 meV more in the first or 8 meV in the second, and that gain is counted. One that runs out of steps may have up to 50 meV left. The size correction (after Kumagai and Oba) uses a static permittivity of 10.5 to 10.8 by axis.", "Only the nearest neighbours are listed, so longer bonds may be left out.", "The remaining notes are on the crystal's structure and ground state.", "The gap of an oxide of Zn, Cd, In or tetravalent Sn in r²SCAN is often half the real one.", "With spin–orbit coupling a gap in r²SCAN is usually too narrow, so it needn't be nearer the real one than the gap without."], "caution": "Some of these results are doubtful; see the notes after them.", "values": {"host_band_gap_eV": 3.85, "stable_charges": [1, 0, -1], "transition_levels": [{"charges": "+1/0", "above_valence_band_eV": 2.8, "below_conduction_band_eV": 1.06}, {"charges": "0/-1", "above_valence_band_eV": 2.83, "below_conduction_band_eV": 1.02}]}, "structure": {"cell": {"a": 7.615, "c": 9.151}, "sites": [["Tl", "3a", 0, 0, 0], ["Cd", "3a", 0, 0, 0.4758], ["N", "9b", 0.1699, 0.7814, 0.32], ["O", "9b", 0.0013, 0.7671, 0.2945], ["O", "9b", 0.1119, 0.3764, 0.4265]], "relaxed_in": "r²SCAN", "starting_structure": "a calculated one from the Materials Project"}, "ground_state": {"method": "r²SCAN", "program": "our DFT code", "energy_above_hull_meV_per_atom": 106, "magnetic_order": "none"}, "notes_on_the_results": {"notes": ["VASP then ran HSE06 on three of the defect's structures and on the perfect cell, with the atoms held. Those are the states that were stable in r²SCAN or might become so, and the hybrid hasn't tested any other charge. The valence-band top is the perfect cell's highest level, moved by r²SCAN's step from its k-point to the true top, and the gap of 3.9 eV is HSE06's by our DFT code. These values leave out spin–orbit coupling, which narrows the ground state's gap by 0.14 eV.", "As the Fermi level rises through the gap, the defect's charge goes from +1 to 0, then −1. (+1/0) lies 2.80 eV above the valence-band top and 1.06 eV below the conduction-band bottom. (0/−1) lies 2.83 eV above the valence-band top and 1.02 eV below the conduction-band bottom.", "Counting from the valence-band top, the study from r²SCAN's energies, in the same gap, has (+1/0) at 2.59 eV; (0/−1) at 2.78 eV.", "At a charge of +1, it has 6 O at 2.30 to 2.36 Å, where Tl had 12 O at 2.97 to 3.35 Å (of which 6 O are now 3.81 to 4.23 Å away), and lies 0.9 Å off the site, and 3 O atoms have moved 0.8 to 0.9 Å towards the defect's site. At a charge of 0, with one unpaired electron and 49% of the atoms' spin on one Cd, it has 6 O at 2.44 to 2.82 Å, where Tl had 12 O at 2.97 to 3.35 Å (of which 6 O are now 3.60 to 3.85 Å away), and lies 0.6 Å off the site. At a charge of −1, it has 12 O at 3.14 to 3.33 Å and 6 N at 3.70 to 3.83 Å, where Tl had 12 O at 2.97 to 3.35 Å and 6 N at 3.64 to 3.89 Å.", "The charge 0 is stable by only 0.02 eV, which is within this method's error, so it may not be stable at all. In the study in r²SCAN, the last electron at a charge of −1 is bound hardly more deeply, if at all, than one that traps itself in the perfect crystal, which gains 1.03 eV with its self-interaction avoided. So it may belong or pass to the host, and that charge may not be stable. In such a compound of Tl, HSE06's gap may be too wide as well as too narrow, and the levels' depths err with it.", "The remaining notes are on the crystal's structure and ground state.", "Learned potentials relaxed some other structures of this formula and put them higher, and DFT didn't calculate them, so one may still be lower."], "on_the_method": {"known_error": "This sort of defect wasn't checked systematically, but donors' levels deeper than 0.1 eV were 0.3 eV from measured ones on average, and anion vacancies' 0.5 eV."}}, "run_times": {"this_property": ["Our DFT code, r²SCAN single point (11 atoms, 250 k-points): 20 s on 4 vCPUs (Intel Xeon).", "Our DFT code, HSE06 single point with band energies (11 atoms, 54 k-points, bands at 2 k-points): 25 s on 16 vCPUs (AMD EPYC).", "Our DFT code, r²SCAN single point with band energies (11 atoms, 128 k-points, bands at 4 k-points): 13 s on 4 vCPUs (Intel Xeon).", "Our DFT code, r²SCAN DFPT Γ-point phonons, permittivity and Born charges with their ground state (11 atoms, 108 k-points, further k-points of its own for the field's response): 20 s on 16 vCPUs (AMD EPYC).", "pydefect, finite-size charge corrections, 13 runs: 2 to 3 s each on 4 vCPUs (AMD EPYC), summing to 33 s.", "Its runs, timed or not, include those on the perfect crystal, and the semilocal search for the defect's structures."]}}